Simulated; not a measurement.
{"formula": "La3BeInS7", "space_group": "P6_3", "property": "surface energy and band edges", "of": {"face": "(1 0 -1 0)", "termination": "half a plane of In, with S at 0.77 Å beneath it as cut"}, "method": {"name": "r²SCAN on a slab, with HSE06 for the band edges that are marked so", "program": "dft", "known_error": "In our tests on ten faces, ionisation energies were on average 0.4 eV off in HSE06 and 0.8 in r²SCAN, and up to 1.1 and 1.7 too low (MgO), and seven faces' affinities 0.3 and 0.4 eV off on average, and up to 0.9 and 1.2; the surface energy is untested."}, "notes": ["The cut leaves half of one plane on each side, and a face that ends in a whole plane can have very different values.", "The slab is bare and stoichiometric. A learned potential (PET-OMat) chose its cut and starting positions, from which r²SCAN relaxed it, with its middle held. A reconstruction may have been missed.", "The remaining notes are on the crystal's structure and ground state.", "The gap in r²SCAN is typically 20 to 30% too narrow, by our tests."], "values": {"surface_energy_J_per_m2": 0.69, "ionisation_energy_eV": 5.41, "electron_affinity_eV": 3.36, "ionisation_energy_hse06_eV": 5.7, "electron_affinity_hse06_eV": 3.12, "gap_at_face_eV": 2.05, "tensile_surface_stress_averaged_over_directions_N_per_m": 0.5, "outer_atoms_move_out_from_slab_middle_A": {"In": -0.47}}, "structure": {"cell": {"a": 10.202, "c": 6.213}, "sites": [["La", "6c", 0.1416, 0.3947, 0], ["Be", "2b", "1/3", "2/3", 0.4124], ["In", "2a", 0, 0, 0.2943], ["S", "2b", "1/3", "2/3", 0.759], ["S", "6c", 0.0871, 0.2364, 0.5525], ["S", "6c", 0.1133, 0.5916, 0.282]], "relaxed_in": "r²SCAN", "starting_structure": "a calculated one from the Materials Project", "slab": {"atoms": 72, "thickness_A": 26.5, "surface_cell": {"a": 6.21, "b": 10.2, "gamma": 90.0}}}, "ground_state": {"method": "r²SCAN", "program": "dft", "energy_above_hull_meV_per_atom": 76, "magnetic_order": "none"}, "notes_on_the_results": {"notes": ["The cut breaks 9.5 In–S (2.59 to 2.65 Å) and 9.5 La–S (3.00 to 3.12 Å) bonds per nm², besides 3.2 In–In (3.11 Å) contacts, for the two new faces together."]}, "run_times": {"this_property": ["The learned potential PET-OMat, first guess at the structure, which DFT may not use (24 atoms): 6 s on 4 vCPUs (AMD EPYC).", "The learned potential PET-OMat, screening and relaxations of candidate slabs, 6 runs: from 58 s (at most 128 atoms, 1 face) to 6.9 min (at most 128 atoms, 13 faces) on 16 vCPUs (AMD EPYC), summing to 16 min.", "r²SCAN single point, 20 runs: from 20 s (24 atoms, 36 k-points) to 7.9 min (96 atoms, 30 k-points, cell with vacuum) on 16 vCPUs (Intel Xeon), summing to 49 min.", "r²SCAN single point (144 atoms, 18 k-points, cell with vacuum): 9.7 min on 32 vCPUs (Intel Xeon).", "r²SCAN single point, 5 runs (24 atoms): from 16 s (16 k-points) to 94 s (63 k-points) on 4 vCPUs (Intel Xeon), summing to 3.6 min.", "r²SCAN relaxation in a fixed cell, 4 runs (cell with vacuum): from 62 s (48 atoms, 6 k-points, 7 steps) to 3.4 min (96 atoms, 6 k-points, 7 steps) on 16 vCPUs, summing to 7.8 min.", "r²SCAN single point with band energies, 2 runs (bands at 14 k-points, cell with vacuum): 2.8 min (72 atoms, 8 k-points) and 6.2 min (96 atoms, 9 k-points) on 16 vCPUs (Intel Xeon).", "r²SCAN single point with band energies, 2 runs (24 atoms, bands at 1 k-point): 24 s (16 k-points) and 40 s (36 k-points) on 4 vCPUs (Intel Xeon).", "HSE06 single point with band energies (24 atoms, 36 k-points, bands at 2 k-points): 64 s on 32 vCPUs (Intel Xeon).", "HSE06 single point, 2 runs (4 k-points, cell with vacuum): 75 s (48 atoms) and 5.9 min (72 atoms) on 16 vCPUs (Intel Xeon).", "Together these used 30 vCPU-hours.", "These runs were for 6 cuts of its faces together."]}}